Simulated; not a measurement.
{"formula": "Co2SiO4", "space_group": "Pnma", "property": "the elastic constants, and the bulk, shear and Young's moduli", "method": {"name": "small strains, starting from the crystal as relaxed in BLYP", "program": "our DFT code", "run_in": "BLYP", "as_run": ["Our DFT code strained the relaxed crystal, in BLYP."], "in_general": "The cell is strained slightly along each independent direction, its atoms are relaxed, and the elastic constants are read from the stresses, in the ground state's own method and magnetic order. The moduli are Hill's means for a dense polycrystal at 0 K. They say how a perfect crystal gives at first, and nothing of when it yields or breaks. Our DFT code, VASP or ABINIT gives the forces and stresses, and our own scripts fit the constants to them. Outside our DFT code they also relax the atoms, and they correct VASP's stress for its cutoff."}, "notes": ["Our DFT code strained the relaxed crystal, in BLYP."], "values": {"bulk_modulus_in_GPa": null, "shear_modulus_in_GPa": null, "Young's_modulus_in_GPa": null}, "structure": {"cell": {"a": 10.529, "b": 6.044, "c": 4.875}, "sites": [["Co", "4a", 0, 0, 0], ["Co", "4c", 0.2194, 0.25, 0.494], ["Si", "4c", 0.4037, 0.25, 0.9301], ["O", "4c", 0.0487, 0.25, 0.7139], ["O", "4c", 0.4079, 0.25, 0.2663], ["O", "8d", 0.1649, 0.5324, 0.2845]], "relaxed_in": "BLYP", "starting_structure": "a measured one from the Crystallography Open Database"}, "notes_on_the_results": {"notes": ["Stiffness: no result. A strained cell's electrons did not reach self-consistency."]}, "run_times": {"this_calculation": ["Our DFT code, BLYP relaxation in a fixed cell for the elastic constants, 4 runs (28 atoms, 720 k-points, spin-polarised): from 10 min (6 steps) to 2.1 h (7 steps) on 16 vCPUs, summing to 3.3 h.", "Our DFT code, BLYP relaxation in a fixed cell for the elastic constants, with its SCF unconverged, 5 runs (28 atoms, 720 k-points, spin-polarised): 25 to 98 min each on 16 vCPUs (AMD EPYC), summing to 4.4 h.", "Together these used 124 vCPU-hours."]}}